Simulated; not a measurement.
{"formula": "Mg2MnBr6", "space_group": "P-31m", "property": "relaxed structure and formation energy", "method": {"name": "r²SCAN+U+rVV10 (U = 1.7 eV on Mn)", "program": "dft", "known_error": "On oxides and halides with a U in our tests, it missed measured formation enthalpies by 0.03 eV per atom and volumes by 2% on average. Its competing phases and elements may have used any of our builds. Put on one zero, their energies agreed within 0.13 meV per atom in nine of ten, but about one magnetic run in fifty ended in another state."}, "notes": ["A learned potential took the relaxation's first steps, and DFT finished it. No distortion of lower symmetry was looked for, except any that an order of spins or orbitals brings, so the crystal may be unstable against one.", "The hull is built from a list of measured and predicted phases of these elements, in the same method. Most of those were relaxed by a learned potential and then loosely by DFT, which in a few left the potential's cell as it was.", "The energies of the metals with a U, and of O₂, F₂ and Cl₂, each have a shift that is fitted to measured formation enthalpies.", "The formation energy is relative to hcp Mg, Mn's fitted energy and solid Br₂.", "Our list of phases has no other structure of this formula, so none was compared.", "Its gap is called direct or indirect in the zone of the magnetic cell, which is twice as large as the crystal's primitive cell and folds its bands.", "In our tests on five chlorides and bromides, the gap in r²SCAN with a U was up to 1.5 eV too narrow.", "r²SCAN+U+rVV10 can choose the wrong magnetic order, or give one to a crystal that really has none."], "structure": {"cell": {"a": 6.649, "c": 6.258}, "sites": [["Mg", "2c", "1/3", "2/3", 0], ["Mn", "1a", 0, 0, 0], ["Br", "6k", 0.336, 0, 0.2406]], "relaxed_in": "r²SCAN+U+rVV10 (U = 1.7 eV on Mn)", "before_relaxation": {"source": "a calculated one from the Alexandria database", "space_group": "P-31m", "cell": {"a": 6.725, "c": 7.007}, "sites": [["Mg", "2c", "1/3", "2/3", 0], ["Mn", "1a", 0, 0, 0], ["Br", "6k", 0.3338, 0, 0.2154]]}}, "values": {"formation_energy_eV_per_atom": -1.56, "energy_above_hull_meV_per_atom": 0, "band_gap_eV": 4.29, "gap_is_direct": true, "least_direct_gap_eV": 4.29, "density_g_per_cm3": 4.04, "volume_Å3_per_atom": 26.62, "magnetic_order": "antiferromagnetic", "kind_of_order_is_decided_in_this_method": true, "net_moment_μB_per_formula_unit": 0.0, "dimensions_of_bonding": 2, "is_polar": false, "nearest_neighbours_Å": {"Mg–Br": 2.67, "Mn–Br": 2.69}, "neighbours": {"Mg": "6 Br at 2.67 Å [MgBr₆ octahedron]", "Mn": "6 Br at 2.69 Å [MnBr₆ octahedron]", "Br": "2 Mg at 2.67 Å and 1 Mn at 2.69 Å"}, "shortest_distances_of_other_pairs_Å": {"Mg–Mg": 3.84, "Mg–Mn": 3.84}, "lowest_mixture_of_other_formulas": [{"formula": "MgBr2", "space_group": "P-3m1", "share_of_atoms": 0.667, "formation_energy_eV_per_atom": -1.71, "structure_is_from": "the Materials Project"}, {"formula": "MnBr2", "space_group": "P-3m1", "share_of_atoms": 0.333, "formation_energy_eV_per_atom": -1.259, "structure_is_from": "the Materials Project"}], "energy_above_that_mixture_meV_per_atom": 0}, "notes_on_the_results": {"notes": ["The lowest orders that were compared lie within 1 meV per magnetic atom of each other, so in this method the crystal would order only below about 10 K, if at all, unless other pairs of spins couple more strongly.", "Through its 6 Br, Mg shares edges with 3 Mg and 3 Mn. Through its 6 Br, Mn shares edges with 6 Mg.", "The strongest bonds, judged by their lengths, form layers, and the shortest contact between those is Br–Br at 3.91 Å.", "Occupations of the d shells' natural orbitals, out of 1 for each spin, with U = 1.7 eV on Mn: Mn, majority 1.00 × 5 and minority 0.10 × 2, 0.02 × 3."]}, "run_times": {"relaxation_and_ground_state": ["The learned potential PET-OMat, first guess at the structure, which DFT may not use (9 atoms): 7 s on 4 vCPUs (Intel Xeon).", "r²SCAN+U+rVV10 single point, 5 runs (spin-polarised): from 9 s (9 atoms, 4×4×4 k-mesh, light settings) to 19 s (9 atoms, 150 k-points, light settings) on 4 vCPUs (Intel Xeon), summing to 72 s.", "r²SCAN+U+rVV10 single point, 7 runs (spin-polarised, light settings): from 6 s (18 atoms, 32 k-points) to 16 s (18 atoms, 90 k-points) on 16 vCPUs, summing to 71 s.", "r²SCAN+U+rVV10 relaxation, 4 runs (spin-polarised): from 10 s (9 atoms, 4×4×4 k-mesh, 2 steps) to 13 s (18 atoms, 96 k-points, 2 steps) on 16 vCPUs (Intel Xeon), summing to 47 s.", "r²SCAN+U+rVV10 single point with band energies, 2 runs (18 atoms, 96 k-points, spin-polarised): 12 s (bands at 30 k-points) and 29 s (bands at 44 k-points) on 16 vCPUs.", "Together these used 48 vCPU-minutes."]}}